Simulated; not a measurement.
{"formula": "CsAg2BiCl6", "space_group": "R3", "property": "spin–orbit splittings at the band edges", "method": {"name": "r²SCAN with spin–orbit coupling", "program": "dft", "known_error": "In our tests on 11 semiconductors with no atom heavier than tellurium, r²SCAN's split-off energies were typically 5% under the measured ones (in Carrier and Wei, arXiv:cond-mat/0403409), while its gaps are usually too narrow, and its spin splittings have had only one test against measurement (Sakano et al., arXiv:1205.3005)."}, "notes": ["The bands, and so the gap, were made self-consistent with spin–orbit coupling, with no atom moved.", "Coordinates of k are in the reciprocal axes of the conventional cell.", "The remaining notes are on the crystal's structure and ground state.", "r²SCAN+rVV10 puts Cu's and Ag's filled d levels too high, so such a compound's gap is typically 1 to 2 eV too narrow, and can close.", "With spin–orbit coupling a gap in r²SCAN+rVV10 is usually too narrow, so it needn't be nearer the real one than the gap without."], "structure": {"cell": {"a": 7.134, "c": 19.278}, "sites": [["Cs", "3a", 0, 0, 0], ["Ag", "3a", 0, 0, 0.2116], ["Ag", "3a", 0, 0, 0.7407], ["Bi", "3a", 0, 0, 0.5455], ["Cl", "9b", 0.0082, 0.3263, 0.8097], ["Cl", "9b", 0.1351, 0.7926, 0.3033]], "relaxed_in": "r²SCAN+rVV10", "starting_structure": "a calculated one from the Alexandria database"}, "values": {"r²SCAN_gap_without_the_coupling_eV": 2.89, "r²SCAN_gap_with_the_coupling_eV": 2.01, "valence_top_at": "near k = (0, 0, 0.44)", "conduction_bottom_at": "near k = (0, 0, 0.88)", "valence_spin_splitting_meV": 42, "conduction_spin_splitting_meV": 25}, "ground_state": {"method": "r²SCAN+rVV10", "program": "dft", "energy_above_hull_meV_per_atom": 42, "magnetic_order": "none"}, "notes_on_the_results": {"notes": ["Without the coupling, neither edge is a threefold level that lies clear of the other bands, so no split-off energy is given.", "Spins at the valence edge: the band's two branches lie 42 meV apart. The edge lies 0.143 Å⁻¹ from Γ, where time reversal makes them meet, and 66 meV higher than the band there. That is more than the splitting, so the edge has been moved by something else, and no linear coefficient describes it.", "Spins at the conduction edge: the band's two branches lie 25 meV apart, with their spins along [0 0 1]. The edge is a valley away from the k-points at which time reversal makes them meet, so it has no linear coefficient. Of such points the band comes nearest to the edge at the zone-boundary point k = (0, 0, 1.5), 14 meV higher, near which its branches part by 2αk, with α of 0.09 eV Å across [0 0 1] and 0.07 along it."]}, "run_times": {"this_property": ["r²SCAN single point, 2 runs (10 atoms): 12 s (50 k-points) and 24 s (162 k-points) on 4 vCPUs (Intel Xeon).", "r²SCAN single point with band energies, 3 runs (10 atoms, 50 k-points): from 7 s (bands at 7 k-points) to 30 s (bands at 41 k-points) on 4 vCPUs, summing to 55 s.", "r²SCAN+SOC single point with band energies (10 atoms, 50 k-points, with a search for the band edges over many further k-points): 37 s on 16 vCPUs (Intel Xeon).", "Together these used 16 vCPU-minutes."]}}